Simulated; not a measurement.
{"formula": "SrSbF5", "space_group": "Pbcm", "property": "Seebeck coefficient against doping and temperature", "of": {"carriers": "holes"}, "method": {"name": "Boltzmann equation at a constant relaxation time, on r²SCAN's bands with spin–orbit coupling", "program": "The DFT code and BoltzTraP2 26.3.1", "known_error": "In our only tests with gaps over 1 eV in r²SCAN, on three oxides and TiCoSb, whose gaps reach 2.2 eV, it fell short of all 14 measured coefficients, typically by a third. Our checks add no k-points between the lines that a note describes, so a value can occasionally be off by several times what they show, above all where many bands cross near an edge, as in a supercell."}, "notes": ["Each mass is that of one parabolic band with as many holes and the same conductivity or Seebeck coefficient.", "The values without an axis are for grains of all orientations side by side.", "While one sign of carrier conducts, the coefficient depends on how the relaxation time changes with energy, and not on its length. The second set of values has scattering in proportion to the density of states, which in doped crystals missed measurements by more, nearly always falling short, and sometimes had the wrong sign.", "Doping only moves the Fermi level in the static crystal's bands, which is crude at 10²¹ per cm³. Phonon drag and polarons are left out, and whether the crystal can be so doped or so heated isn't calculated.", "The remaining notes are on the crystal's structure and ground state.", "The gap of a halide in r²SCAN is typically 25 to 35% too narrow, by our tests."], "caution": "Some of these results are doubtful; see the notes after them.", "values": {"net_doping_per_cm3": [1e+18, 1e+19, 1e+20, 1e+21], "seebeck_coefficient_microvolt_per_K": {"300 K": [655, 457, 262, 92], "600 K": [743, 545, 348, 163], "900 K": [797, 599, 401, 210]}, "seebeck_coefficient_with_scattering_by_density_of_states_microvolt_per_K": {"300 K": [607, 409, 214, 42], "600 K": [687, 489, 292, 106], "900 K": [755, 556, 359, 177]}, "seebeck_coefficient_by_axis_microvolt_per_K": {"a": {"300 K": [665, 467, 272, 105], "600 K": [762, 564, 367, 184], "900 K": [815, 617, 419, 227]}, "b": {"300 K": [651, 453, 257, 86], "600 K": [742, 544, 347, 165], "900 K": [801, 603, 405, 217]}, "c": {"300 K": [652, 454, 259, null], "600 K": [732, 534, 337, 149], "900 K": [783, 584, 386, 195]}}, "conductivity_over_relaxation_time_1e18_per_ohm_m_s": {"300 K": [0.0078, 0.078, 0.77, 6.6], "600 K": [0.0059, 0.059, 0.58, 5.0], "900 K": [0.0045, 0.045, 0.44, 4.0]}, "conductivity_over_relaxation_time_by_axis_1e18_per_ohm_m_s": {"a": {"300 K": [0.0059, 0.059, 0.59, 5.5], "600 K": [0.005, 0.05, 0.5, 4.6], "900 K": [0.0042, 0.042, 0.42, 3.9]}, "b": {"300 K": [0.0053, 0.053, 0.53, 4.2], "600 K": [0.0039, 0.039, 0.38, 3.3], "900 K": [0.003, 0.03, 0.3, 2.7]}, "c": {"300 K": [0.012, 0.12, 1.2, 10], "600 K": [0.0087, 0.087, 0.85, 7.1], "900 K": [0.0063, 0.063, 0.62, 5.4]}}, "fermi_level_below_the_valence_band_top_eV": {"300 K": [-0.13, -0.07, -0.01, 0.09], "600 K": [-0.33, -0.21, -0.09, 0.05], "900 K": [-0.55, -0.38, -0.19, 0.0]}, "conductivity_mass_in_electron_masses": {"300 K": [3.6, 3.6, 3.7, 4.3], "600 K": [4.8, 4.8, 4.9, 5.7], "900 K": [6.3, 6.3, 6.3, 7.0]}, "seebeck_mass_in_electron_masses": {"300 K": [3.5, 3.5, 3.5, 3.2], "600 K": [3.5, 3.5, 3.5, 3.5], "900 K": [3.5, 3.5, 3.5, 3.5]}, "highest_power_factor_over_relaxation_time_1e10_W_per_m_K2_s": {"300 K": 6.9, "600 K": 13, "900 K": 18}, "doping_at_that_power_factor_per_cm3": {"300 K": 4e+20, "600 K": 9e+20, "900 K": 1e+21}, "seebeck_coefficient_at_that_power_factor_microvolt_per_K": {"300 K": 159, "600 K": 171, "900 K": 210}, "gap_of_these_bands_eV": 5.28}, "structure": {"cell": {"a": 4.403, "b": 8.801, "c": 11.179}, "sites": [["Sr", "4c", 0.013, 0.25, 0], ["Sb", "4d", 0.3922, 0.0541, 0.25], ["F", "4d", 0.0764, 0.2146, 0.25], ["F", "8e", 0.0897, 0.5117, 0.6129], ["F", "8e", 0.4743, 0.703, 0.1119]], "relaxed_in": "r²SCAN", "starting_structure": "a measured one from the Crystallography Open Database"}, "ground_state": {"method": "r²SCAN", "program": "dft", "energy_above_hull_meV_per_atom": 0, "magnetic_order": "none"}, "notes_on_the_results": {"notes": ["The bands have a gap of 5.28 eV, against a gap of 5.32 eV without spin–orbit coupling.", "Within 0.3 eV of their top, the valence bands have maxima at the zone-boundary point k = (0.5, 0, 0) (one valley), at the zone-boundary point k = (0.5, 0.5, 0) (one valley, 0.09 eV lower) and at the zone-boundary point k = (0.5, 0.5, 0.5) (one valley, 0.18 eV lower). Here k is in the reciprocal axes of the conventional cell. Valleys with a barrier of under 15 meV between them count as one. Where two bands cross, the interpolation can make the crossing look like a valley.", "The sums count the calculated bands' states within 1.2 eV of the band edges, with BoltzTraP2's limit on the Fermi function's argument (fd._FD_XMAX) set to 60. For the second set, our script finds the mean squared velocity at each energy in bins of 0.005 meV, on up to eight randomly shifted k-meshes.", "BoltzTraP2 interpolated the bands from 265 k-points that symmetry leaves distinct, and misses further points near the edges by about 1 meV. The crystal's lattice planes lie up to 11.2 Å apart, so each k-point near a band edge was put on a line of 12 across the zone, at right angles to those planes. As a check, the sums were repeated with lines of half as many, and with a Fourier series that is smoother from one line to the next, each time with other random shifts. That changes the given tables of Seebeck coefficients and conductivities by 5% or less, with a coefficient's size taken as at least 86 μV/K and at most 500. Any that it changes by over 5%, or doesn't give, is null, as is an axis's coefficient wherever its conductivity is. So is any mass or power factor that rests on one, or itself changes by over 10%, or whose best doping isn't settled.", "The highest power factor is sought among the dopings of 10¹⁷ to 10²¹ per cm³ that give the coefficient the carriers' own sign, and leave the Fermi level within 0.5 eV of the gap. At 900 K it is still rising at one of those limits.", "The remaining notes are on the crystal's structure and ground state.", "Learned potentials relaxed some other structures of this formula and put them higher, and DFT didn't calculate them, so one may still be lower."]}, "run_times": {"this_property": ["r²SCAN+SOC single point with band energies, 3 runs (28 atoms, 24 k-points): from 25 s (bands at 8 k-points) to 79 s (bands at 89 k-points) on 16 vCPUs (AMD EPYC), summing to 2.4 min.", "r²SCAN+SOC single point with band energies, 2 runs (28 atoms, 24 k-points, bands at 91 k-points): 1.9 to 3.5 min each on 16 vCPUs (Intel Xeon).", "BoltzTraP2, band interpolation and Boltzmann transport, 3 runs (28 atoms, 10 bands): from 13 s (146 irreducible k-points) to 15 s (265 irreducible k-points) on 4 vCPUs (AMD EPYC), summing to 43 s.", "BoltzTraP2, band interpolation and search for valleys (28 atoms, 10 bands, 89 irreducible k-points): 2 s on 4 vCPUs (AMD EPYC).", "Together these used 2.1 vCPU-hours."]}}